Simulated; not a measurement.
{"formula": "GaNb2Te4", "space_group": "P2_1/c", "property": "electric field gradients and quadrupole couplings", "method": {"name": "r²SCAN+rVV10", "program": "dft", "known_error": "In our tests on 74 crystals, 83 quadrupole couplings of various elements lay typically 10% from the measured ones, and within 25% four times in five, though small ones can be far off."}, "notes": ["The gradients are for atoms at rest. Vzz is the tensor's principal value of largest size. A coupling is the size of eQVzz/h, for the isotope's tabulated quadrupole moment Q (Stone, IAEA, INDC(NDS)-0833, 2021). A site's number counts its element's sites in the structure's order.", "Spin–orbit coupling is left out, which can move the gradients at and beside Te. In our tests it moved some heavy elements' by next to nothing, and Bi's in Bi₂Se₃ by over half."], "values": {"sites": {"Ga": {"Vzz_1e21_V_per_m2": -12.3, "asymmetry": 0.61, "Vzz_axis": "at 87° to its shortest bond (to Te)", "isotope": "69Ga", "quadrupole_coupling_size_MHz": 50.9, "highest_NQR_line_MHz": 27.0}, "Nb1": {"Vzz_1e21_V_per_m2": -8.16, "asymmetry": 0.04, "isotope": "93Nb", "quadrupole_coupling_size_MHz": 63.2, "highest_NQR_line_MHz": 10.5}, "Nb2": {"Vzz_1e21_V_per_m2": -8.08, "asymmetry": 0.04, "isotope": "93Nb", "quadrupole_coupling_size_MHz": 62.6, "highest_NQR_line_MHz": 10.4}, "Te1": {"Vzz_1e21_V_per_m2": -15.4, "asymmetry": 0.45}, "Te2": {"Vzz_1e21_V_per_m2": -15.3, "asymmetry": 0.42}, "Te3": {"Vzz_1e21_V_per_m2": -15.6, "asymmetry": 0.4}, "Te4": {"Vzz_1e21_V_per_m2": -15.1, "asymmetry": 0.37}}}, "structure": {"cell": {"a": 6.523, "b": 8.082, "c": 14.776, "beta": 108.04}, "sites": [["Ga", "4e", 0.25, 0.124, 0.2493], ["Nb", "4e", 0.1447, 0.7162, 0.7495], ["Nb", "4e", 0.3546, 0.0358, 0.7506], ["Te", "4e", 0.058, 0.0103, 0.3806], ["Te", "4e", 0.1259, 0.5117, 0.3817], ["Te", "4e", 0.3744, 0.7359, 0.119], ["Te", "4e", 0.4428, 0.2389, 0.1188]], "relaxed_in": "r²SCAN+rVV10", "starting_structure": "a guess, made by putting other elements into another crystal's structure, and relaxing or resizing it with learned potentials"}, "ground_state": {"method": "r²SCAN+rVV10", "program": "dft", "energy_above_hull_meV_per_atom": 0, "magnetic_order": "none"}, "notes_on_the_results": {"notes": ["By Löwdin's projections, Ga's p orbital along the axis of Vzz holds 0.97 electrons, and the two across it 0.64 each on average. These counts move charge from anions to cations, so they compare only between sites with like neighbours, and to about 0.03 electron. In our tests such counts followed large changes of a gradient, but not always those of about 10%.", "At Nb1, Nb2, Te1, Te2, Te3 and Te4, a coarser mesh of k-points may change the gradient by up to a quarter, or by 0.04 × 10²¹ V/m² where it is small.", "The remaining notes are on the crystal's structure and ground state.", "The ground state's Fermi level lies about 0.6 eV below a gap of about 0.4 eV, with 4 holes between them for every 28 atoms."]}, "run_times": {"this_property": ["r²SCAN+rVV10 single point with electric field gradients, 2 runs (28 atoms): 28 s (72 k-points) and 64 s (140 k-points) on 16 vCPUs (Intel Xeon).", "r²SCAN+rVV10 single point (28 atoms, 120 k-points): 2.1 min on 16 vCPUs (Intel Xeon).", "Together these used 58 vCPU-minutes."]}}